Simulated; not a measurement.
{"formula": "LaScPt2Cu", "space_group": "I-4m2", "property": "relaxed structure and formation energy", "method": {"name": "r²SCAN", "program": "our DFT code", "known_error": "On alloys and other crystals with few anions or none in our tests, it missed measured formation enthalpies by 0.05 eV per atom and volumes by 1.5% on average. Its competing phases and elements may have used any of our builds. Put on one zero, their energies agreed within 0.13 meV per atom in nine of ten, but about one magnetic run in fifty ended in another state."}, "notes": ["A learned potential took the relaxation's first steps, and DFT finished it. No distortion of lower symmetry was looked for, except any that an order of spins or orbitals brings, so the crystal may be unstable against one.", "The values with spin–orbit coupling rest on a further run, with no atom moved. All the others leave it out. In our tests on six compounds, our DFT code and VASP differed by 0.01 eV per atom on average in the coupling's effect on the formation energy.", "The hull is built from a list of measured and predicted phases of these elements, in the same method. Most of those were relaxed by a learned potential and then loosely by DFT, which in a few left the potential's cell as it was.", "In our tests the cohesive energies of 22 transition metals missed by 0.4 eV per atom on average, and a compound carries its elements' errors in proportion.", "The states at the Fermi level are averaged over about 0.1 eV.", "The formation energy is relative to double hcp La, hcp Sc (ferromagnetic in r²SCAN, unlike the real metal; the moments lower that metal by about 40 meV per Sc atom), fcc Pt and fcc Cu.", "Our list of phases has no other structure of this formula, so none was compared."], "structure": {"cell": {"a": 3.994, "c": 12.709}, "sites": [["La", "2a", 0, 0, 0], ["Sc", "2c", 0, 0.5, 0.25], ["Pt", "4e", 0, 0, 0.391], ["Cu", "2d", 0, 0.5, 0.75]], "relaxed_in": "r²SCAN", "before_relaxation": {"source": "a calculated one from the Alexandria database", "space_group": "I-4m2", "cell": {"a": 4.013, "c": 12.814}, "sites": [["La", "2a", 0, 0, 0], ["Sc", "2c", 0, 0.5, 0.25], ["Pt", "4e", 0, 0, 0.3918], ["Cu", "2d", 0, 0.5, 0.75]]}}, "values": {"formation_energy_eV_per_atom": -0.973, "energy_above_hull_meV_per_atom": 64, "cohesive_energy_eV_per_atom": 5.62, "band_gap_eV": 0.0, "states_at_fermi_level_per_eV_per_atom": 0.47, "unenhanced_sommerfeld_coefficient_mJ_per_K2_per_mol_of_atoms": 1.1, "density_g_per_cm3": 10.44, "volume_Å3_per_atom": 20.27, "magnetic_order": "none", "formation_energy_with_spin_orbit_eV_per_atom": -0.951, "band_gap_with_spin_orbit_eV": 0.0, "states_at_fermi_level_with_spin_orbit_per_eV_per_atom": 0.48, "dimensions_of_bonding": 3, "is_polar": false, "nearest_neighbours_Å": {"Pt–Cu": 2.68, "Sc–Pt": 2.68, "La–Pt": 3.15}, "neighbours": {"La": "8 Pt at 3.15 Å, 4 Sc at 3.75 Å, 4 Cu at 3.75 Å and 4 La at 3.99 Å", "Sc": "4 Pt at 2.68 Å, 4 Cu at 2.82 Å and 4 La at 3.75 Å", "Pt": "2 Sc at 2.68 Å, 2 Cu at 2.68 Å, 1 Pt at 2.77 Å and 4 La at 3.15 Å", "Cu": "4 Pt at 2.68 Å and 4 Sc at 2.82 Å"}, "shortest_distances_of_other_pairs_Å": {"Sc–Sc": 3.99, "Cu–Cu": 3.99}, "lowest_mixture_of_other_formulas": [{"formula": "LaPt", "space_group": "Cmcm", "share_of_atoms": 0.4, "formation_energy_eV_per_atom": -1.273, "structure_is_from": "the Materials Project"}, {"formula": "ScPt", "space_group": "Cmcm", "share_of_atoms": 0.4, "formation_energy_eV_per_atom": -1.32, "structure_is_from": "OQMD"}, {"formula": "Cu", "share_of_atoms": 0.2}], "energy_above_that_mixture_meV_per_atom": 64}, "notes_on_the_results": {"notes": ["The ScPt in the mixture lies 15 meV per atom below a measured form, which is in space group Pm-3m (COD 1523662).", "No lower state came from starting with parallel or opposed spins."]}, "run_times": {"relaxation_and_ground_state": ["The learned potential PET-MAD, first guess at the structure, which DFT may not use (5 atoms): 10 s on 4 vCPUs (AMD EPYC).", "Our DFT code, r²SCAN single point, 10 runs: from 7 s (5 atoms, 100 k-points, spin-polarised) to 43 s (10 atoms, 200 k-points, spin-polarised, light settings) on 4 vCPUs (AMD EPYC), summing to 3.0 min.", "Our DFT code, r²SCAN single point (10 atoms, 288 k-points, spin-polarised, light settings): 21 s on 16 vCPUs (AMD EPYC).", "Our DFT code, r²SCAN relaxation, 2 runs (5 atoms): 15 s (400 k-points, 5 steps) and 25 s (864 k-points, 4 steps) on 4 vCPUs (AMD EPYC).", "Our DFT code, r²SCAN single point with band energies (5 atoms, 512 k-points, bands at 210 k-points): 21 s on 4 vCPUs (AMD EPYC).", "Our DFT code, r²SCAN single point with density of states (5 atoms, 243 k-points, 1,944-point k-mesh for the density of states): 19 s on 4 vCPUs (AMD EPYC).", "Our DFT code, r²SCAN+SOC single point with density of states (5 atoms, 243 k-points, 1,944-point k-mesh for the density of states): 10 s on 16 vCPUs (AMD EPYC).", "Together these used 26 vCPU-minutes."]}}